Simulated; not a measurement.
{"series": "Binding of F⁻, to give M(VI) with 7 × fluoride, at a net charge of −1", "what_changes": "the element M", "about": "These values are gathered from the members' own records, and the series may have further members that aren't given here. A pair of members is compared in the methods that have both. The methods disagree on it if two put it in opposite orders, each by more than any stated margin, and it's otherwise too close to tell if one is within that margin. Signs are counted likewise. A percentage is null where the mean size is within the margin. Agreement between methods doesn't show that they're right.", "quantities": [{"quantity": "log₁₀ K of binding, with 12 outer waters", "methods_and_checks": ["Single points in def2-TZVPD and SMD water, with any CCSD(T) in a local approximation (DLPNO) and near its basis limit, on B3LYP-D4's structures and vibrations of the lowest forms that a learned potential proposed, at 25 °C. Any CCSD(T) has ωB97M-V's outer waters. All methods share their arrangements, which scatter by about 6 kJ/mol a solute, so small differences between members may be chance. Against 553 binding constants that were measured, or follow from measured constants, ωB97M-V's values with 12 outer waters were 2.5 powers of ten off on average (50% of their mean size), with a mean error of +1.8. The other methods' average misses were: PBE0-D3(BJ) 3.3, r²SCAN-D4 2.9, CCSD(T) 2.5 (on 131). Between like-charged cases that differ only in the ion or the ligand, the 2741 changes were off by 67% of their measured mean size, and 92% of the 1754 of a power of ten or more had the right sign. Within one oxidation state, the 2708 changes were off by 67% of their measured mean size, and 92% of the 1736 of a power of ten or more had the right sign. The check of ωB97M-V, whose marks were 2 powers of ten, 50% and 85%, was missed.", "The local approximation can err more for a metal's oxo ions than for other species. On seven such reactions it was within 0.04 eV of canonical CCSD(T) for four, and off by 1.0, 2.2 and 2.3 powers of ten for the rest, the last being for HMnO₄'s pKa with no outer waters, which it puts at −2.0 against the canonical −4.3 (about 50% off)."], "members": [{"member": "Mo", "note": "[MoF₆(H₂O)] + F⁻ ⇌ [MoF₇]⁻ + H₂O.", "ωB97M-V": 4.4, "PBE0-D3(BJ)": 3.6, "r²SCAN-D4": 2.9, "CCSD(T)": 5.5}, {"member": "W", "note": "[WF₆(H₂O)] + F⁻ ⇌ [WF₇]⁻ + H₂O. Its record lists a doubt.", "ωB97M-V": 5.0, "PBE0-D3(BJ)": 3.6, "r²SCAN-D4": 3.1, "CCSD(T)": 5.9}], "agreement": {"margin": 0.5, "all methods": {"on_each_member's_sign": {"agree": 2, "disagree": 0}, "on_each_pair's_order": {"agree": 0, "disagree": 0, "too_close_to_tell": 1}}, "PBE0-D3(BJ) against ωB97M-V": {"on_each_member's_sign": {"agree": 2, "disagree": 0}, "on_each_pair's_order": {"agree": 0, "disagree": 0, "too_close_to_tell": 1}, "mean_difference": -1.1, "mean_absolute_difference_as_percent_of_the_mean_size": 23.4, "mean_absolute_difference_in_changes_between_members_as_percent_of_their_mean_size": 100.0}, "r²SCAN-D4 against ωB97M-V": {"on_each_member's_sign": {"agree": 2, "disagree": 0}, "on_each_pair's_order": {"agree": 0, "disagree": 0, "too_close_to_tell": 1}, "mean_difference": -1.7, "mean_absolute_difference_as_percent_of_the_mean_size": 36.2, "mean_absolute_difference_in_changes_between_members_as_percent_of_their_mean_size": 66.7}, "CCSD(T) against ωB97M-V": {"on_each_member's_sign": {"agree": 2, "disagree": 0}, "on_each_pair's_order": {"agree": 0, "disagree": 0, "too_close_to_tell": 1}, "mean_difference": 1.0, "mean_absolute_difference_as_percent_of_the_mean_size": 21.3, "mean_absolute_difference_in_changes_between_members_as_percent_of_their_mean_size": 33.3}}}, {"quantity": "log₁₀ K of binding, with no outer waters", "methods_and_checks": ["Single points in def2-TZVPD and SMD water, with any CCSD(T) in a local approximation (DLPNO) and near its basis limit, on B3LYP-D4's structures and vibrations of the lowest forms that a learned potential proposed, at 25 °C. Each species' form was chosen by ωB97M-V, allowing for outer waters, and so needn't be its lowest without them, or in another method. Against 553 binding constants that were measured, or follow from measured constants, ωB97M-V's values with no outer waters were 9.3 powers of ten off on average (185% of their mean size), with a mean error of +9.3. The other methods' average misses were: PBE0-D3(BJ) 10.0, r²SCAN-D4 10.1, LC-ωPBE-D3(BJ) 10.4, CCSD(T) 9.1 (on 188). Between like-charged cases that differ only in the ion or the ligand, the 2741 changes were off by 121% of their measured mean size, and 93% of the 1754 of a power of ten or more had the right sign. Within one oxidation state, the 2708 changes were off by 120% of their measured mean size, and 93% of the 1736 of a power of ten or more had the right sign. The check of ωB97M-V, whose marks were 2 powers of ten, 50% and 85%, was missed.", "The local approximation can err more for a metal's oxo ions than for other species. On seven such reactions it was within 0.04 eV of canonical CCSD(T) for four, and off by 1.0, 2.2 and 2.3 powers of ten for the rest, the last being for HMnO₄'s pKa with no outer waters, which it puts at −2.0 against the canonical −4.3 (about 50% off)."], "members": [{"member": "Mo", "note": "[MoF₆(H₂O)] + F⁻ ⇌ [MoF₇]⁻ + H₂O.", "ωB97M-V": 23.2, "PBE0-D3(BJ)": 23.3, "r²SCAN-D4": 24.3, "LC-ωPBE-D3(BJ)": 22.6, "CCSD(T)": 24.3}, {"member": "W", "note": "[WF₆(H₂O)] + F⁻ ⇌ [WF₇]⁻ + H₂O. Its record lists a doubt.", "ωB97M-V": 24.6, "PBE0-D3(BJ)": 24.7, "r²SCAN-D4": 25.6, "LC-ωPBE-D3(BJ)": 24.0, "CCSD(T)": 25.5}], "agreement": {"margin": 0.5, "all methods": {"on_each_member's_sign": {"agree": 2, "disagree": 0}, "on_each_pair's_order": {"agree": 1, "disagree": 0}}, "PBE0-D3(BJ) against ωB97M-V": {"on_each_member's_sign": {"agree": 2, "disagree": 0}, "on_each_pair's_order": {"agree": 1, "disagree": 0}, "mean_difference": 0.1, "mean_absolute_difference_as_percent_of_the_mean_size": 0.4, "mean_absolute_difference_in_changes_between_members_as_percent_of_their_mean_size": 0.0}, "r²SCAN-D4 against ωB97M-V": {"on_each_member's_sign": {"agree": 2, "disagree": 0}, "on_each_pair's_order": {"agree": 1, "disagree": 0}, "mean_difference": 1.05, "mean_absolute_difference_as_percent_of_the_mean_size": 4.4, "mean_absolute_difference_in_changes_between_members_as_percent_of_their_mean_size": 7.1}, "LC-ωPBE-D3(BJ) against ωB97M-V": {"on_each_member's_sign": {"agree": 2, "disagree": 0}, "on_each_pair's_order": {"agree": 1, "disagree": 0}, "mean_difference": -0.6, "mean_absolute_difference_as_percent_of_the_mean_size": 2.5, "mean_absolute_difference_in_changes_between_members_as_percent_of_their_mean_size": 0.0}, "CCSD(T) against ωB97M-V": {"on_each_member's_sign": {"agree": 2, "disagree": 0}, "on_each_pair's_order": {"agree": 1, "disagree": 0}, "mean_difference": 1.0, "mean_absolute_difference_as_percent_of_the_mean_size": 4.2, "mean_absolute_difference_in_changes_between_members_as_percent_of_their_mean_size": 14.3}}}, {"quantity": "the product's shortest bond from the centre to that ligand, in Å", "methods_and_checks": ["B3LYP-D4 in C-PCM water, with no outer waters. Each species' form was chosen by ωB97M-V, allowing for outer waters, and so needn't be its lowest without them, or in another method."], "members": [{"member": "Mo", "note": "In [MoF₇]⁻.", "B3LYP-D4": 1.881}, {"member": "W", "note": "In [WF₇]⁻.", "B3LYP-D4": 1.898}]}]}